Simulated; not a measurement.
{"formula": "Cs2PdPt2S4", "space_group": "Fmmm", "property": "Bader charges", "method": {"name": "r²SCAN+rVV10, with Bader's analysis of the density", "program": "our DFT code", "known_error": "In our tests on over 100 crystals, our DFT code's and VASP's mean charges of an element differed by 0.01 e in the median, and by about 0.3 e at most, in perchlorates, where our DFT code's match a calculation with all the electrons."}, "notes": ["A Bader charge is not an oxidation state: in a salt it's usually smaller, and in an alloy it also counts how the atoms share the space.", "Our own script averages the atoms' charges, and gives any maximum of the density on a bond between two like atoms of a non-metal or metalloid to those atoms.", "The values leave out spin–orbit coupling.", "The remaining notes are on the crystal's structure and ground state.", "The gap in r²SCAN+rVV10 is typically 20 to 30% too narrow, by our tests."], "values": {"mean_charges_e": {"Cs": 0.81, "Pd": 0.29, "Pt": 0.15, "S": -0.55}, "mean_basin_volumes_Å3": {"Cs": 35.6, "Pd": 18.6, "Pt": 21.2, "S": 25.7}}, "structure": {"cell": {"a": 6.45, "b": 10.682, "c": 13.657}, "sites": [["Cs", "8i", 0, 0, 0.3414], ["Pd", "4a", 0, 0, 0], ["Pt", "8e", 0.25, 0.25, 0], ["S", "16m", 0, 0.1716, 0.1095]], "relaxed_in": "r²SCAN+rVV10", "starting_structure": "a calculated one from the Open Quantum Materials Database"}, "ground_state": {"method": "r²SCAN+rVV10", "program": "our DFT code", "energy_above_hull_meV_per_atom": 0, "magnetic_order": "none"}, "run_times": {"this_property": ["Our DFT code, r²SCAN+rVV10 single point with Bader charges (9 atoms, 192 k-points): 37 s on 4 vCPUs (Intel Xeon)."]}}